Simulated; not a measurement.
{"formula": "Ag2Zn4Ga5", "space_group": "C2/m", "property": "orbital make-up of the electronic states", "method": {"name": "r²SCAN, with Löwdin's projections of the states", "program": "our DFT code", "known_error": "In our tests on 61 crystals, our DFT code and VASP agreed within 0.05 eV on a centre and 1 point on a share nine times in ten, but another choice of orbitals often changes a share by 10 to 60% of itself, and typically moves a centre by 0.1 eV, or by 0.3 for an early metal's d and 0.7 for a metal's p."}, "notes": ["Our DFT code projects the states on free atoms' orbitals, made orthogonal by Löwdin's method, and our own script averages over energy, so counts and shares are approximate.", "A shell's centre is the mean energy of the middle 80% of its filled states, over all its element's atoms, and its marks are the means around their 10% and 90% points. Its count includes its share of the bonds, so a formally empty shell has one too.", "In our tests against measurement (in arXiv:1505.05245 and arXiv:2007.11150), r²SCAN put the d states of Zn and Cd 1.6 to 3.2 eV too high.", "Energies are from the Fermi level, and states are counted down to −12 eV, or −17 for Zn 3d, Ga 4s and Ga 4p. A shell may have gaps between its marks, so its centre is a mean and needn't be a level. Weight in a distant band can pull a mark far out, and the centre too.", "Densities of states are of both spins, and are converged to about 5%, except beside narrow peaks and in dips. Those at the Fermi level are averaged over about 0.1 eV, so beside a steep edge they take in its tail.", "The rest of the states lies in shells that aren't named, such as most elements' outer s, or in no orbital, as between the atoms. Most metals' empty p shells aren't projected on, so their neighbours' counts and shares take in part of that weight."], "structure": {"cell": {"a": 16.628, "b": 4.78, "c": 4.87, "beta": 105.79}, "sites": [["Ag", "4i", 0.0877, 0, 0.6121], ["Zn", "4i", 0.1656, 0, 0.2022], ["Zn", "4i", 0.4766, 0, 0.2257], ["Ga", "2a", 0, 0, 0], ["Ga", "4i", 0.2566, 0, 0.833], ["Ga", "4i", 0.339, 0, 0.4417]], "relaxed_in": "r²SCAN", "starting_structure": "a calculated one from the Alexandria database"}, "values": {"filled_shells": {"Ag 4d": {"electrons_per_atom": 9.8, "centre_eV": -5.77, "lower_mark_eV": -6.9, "upper_mark_eV": -4.5}, "Zn 3d": {"electrons_per_atom": 10.0, "centre_eV": -7.89, "lower_mark_eV": -8.3, "upper_mark_eV": -7.3}, "Ga 4s": {"electrons_per_atom": 1.4, "centre_eV": -6.25, "lower_mark_eV": -10.0, "upper_mark_eV": -1.5}, "Ga 4p": {"electrons_per_atom": 2.5, "centre_eV": -3.99, "lower_mark_eV": -8.6, "upper_mark_eV": -0.8}}, "states_at_the_fermi_level_per_eV_per_atom": 0.27, "mean_states_per_eV_per_atom_in_ranges_from_the_fermi_level": {"−1.5 to 0 eV": 0.27, "−0.3 to 0 eV": 0.26, "0 to 0.3 eV": 0.28, "0 to 1.5 eV": 0.32}, "shares_at_the_fermi_level_percent": {"Ga 4p": 49, "Ga 4s": 18, "Ag 4d": 4, "Zn 3d": 1, "the rest": 28}, "states_at_the_fermi_level_per_eV_per_atom_of_its_element": {"Ag 4d": 0.063, "Zn 3d": 0.008, "Ga 4s": 0.11, "Ga 4p": 0.29}}, "ground_state": {"method": "r²SCAN", "program": "our DFT code", "energy_above_hull_meV_per_atom": 104, "magnetic_order": "none"}, "notes_on_the_results": {"notes": ["Within 1.5 eV of the Fermi level the density of states, per eV and atom and averaged over about 0.1 eV, is highest (0.38) at the upper end of that range. Within 1.5 eV of the Fermi level it is lowest (0.22) at −0.30 eV."]}, "run_times": {"this_property": ["Our DFT code, r²SCAN single point with density of states (11 atoms, 8×8×8 k-mesh, 14×14×14 k-mesh for the density of states): 90 s on 16 vCPUs (Intel Xeon)."]}}